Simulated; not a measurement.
{"formula": "LuCrO4", "space_group": "I4_122", "property": "infrared spectrum", "method": {"name": "r²SCAN+U (U = 1 eV on Cr), from the harmonic vibrations at Γ and the Born charges, with those charges from Berry phases, and with the electronic permittivity in HSE06", "program": "dft", "known_error": "In our tests of r²SCAN on 200 measured infrared and Raman lines of 41 crystals, half of the frequencies were within 1.6% and nine in ten within 7%, soft ones worst, but no intensity was compared with a measurement; none of those tests was on a magnet."}, "notes": ["In our tests HSE06's electronic permittivity was 5% below the measured one in MnO, and 7 to 25% below PBEsol+U's in four oxides.", "By symmetry, the optical modes are 3A1 + 5B1 + 3B2, seen in Raman spectra alone; 4A2, seen in infrared spectra alone; and 9E, seen in both Raman and infrared spectra.", "Only a few kinds of bond are examined in naming a mode's motion, so it may also stretch others.", "The lines are at their harmonic, transverse frequencies. Stability away from Γ wasn't calculated. Intensities are areas, averaged over directions and for a mole of the formula as it's written. A relative one has the largest as 100, and is null where symmetry forbids the line. Brackets give the direction of the field that is absorbed. Only the main shares of the kinetic energy are given.", "The remaining notes are on the crystal's structure and ground state.", "r²SCAN+U can choose the wrong magnetic order, or give one to a crystal that really has none.", "With a U, an order of the d orbitals can distort a crystal far more than it really does."], "caution": "The crystal's structure or ground state is in some doubt; see the notes after the results.", "values": {"infrared_active_lines": 13, "strongest_line_cm-1": 777, "its_intensity_km_per_mol": 2267, "total_intensity_km_per_mol": 5700, "highest_polar_longitudinal_frequency_cm-1": 948, "lines": [{"frequency_cm-1": 93, "symmetry": "B1", "relative_intensity": null, "raman_active": true, "kinetic_energy": "O 98%", "motion": "turns CrO₄ groups"}, {"frequency_cm-1": 109, "symmetry": "E (⊥ c)", "relative_intensity": 0, "raman_active": true, "kinetic_energy": "Lu 84%"}, {"frequency_cm-1": 115, "symmetry": "B1", "relative_intensity": null, "raman_active": true, "kinetic_energy": "Lu 94%"}, {"frequency_cm-1": 156, "symmetry": "E (⊥ c)", "relative_intensity": 0, "raman_active": true, "kinetic_energy": "O 84%", "motion": "turns CrO₄ groups"}, {"frequency_cm-1": 168, "symmetry": "A2 (∥ c)", "relative_intensity": 35, "raman_active": false, "kinetic_energy": "O 60%, Lu 34%", "motion": "stretches Lu–O"}, {"frequency_cm-1": 182, "symmetry": "E (⊥ c)", "relative_intensity": 15, "raman_active": true, "kinetic_energy": "Lu 35%, O 34%, Cr 31%"}, {"frequency_cm-1": 193, "symmetry": "A2 (∥ c)", "relative_intensity": 0, "raman_active": false, "kinetic_energy": "O 99%", "motion": "turns CrO₄ groups"}, {"frequency_cm-1": 232, "symmetry": "B2", "relative_intensity": null, "raman_active": true, "kinetic_energy": "O 100%", "motion": "bends CrO₄ groups"}, {"frequency_cm-1": 251, "symmetry": "E (⊥ c)", "relative_intensity": 0, "raman_active": true, "kinetic_energy": "O 49%, Cr 39%", "motion": "stretches Lu–O"}, {"frequency_cm-1": 263, "symmetry": "E (⊥ c)", "relative_intensity": 6, "raman_active": true, "kinetic_energy": "O 94%", "motion": "stretches Lu–O"}, {"frequency_cm-1": 268, "symmetry": "B1", "relative_intensity": null, "raman_active": true, "kinetic_energy": "Cr 51%, O 46%", "motion": "shifts CrO₄ groups"}, {"frequency_cm-1": 309, "symmetry": "E (⊥ c)", "relative_intensity": 0, "raman_active": true, "kinetic_energy": "O 80%, Cr 19%"}, {"frequency_cm-1": 325, "symmetry": "A1", "relative_intensity": null, "raman_active": true, "kinetic_energy": "O 100%", "motion": "bends CrO₄ groups"}, {"frequency_cm-1": 381, "symmetry": "A1", "relative_intensity": null, "raman_active": true, "kinetic_energy": "O 100%", "motion": "bends CrO₄ groups"}, {"frequency_cm-1": 382, "symmetry": "A2 (∥ c)", "relative_intensity": 6, "raman_active": false, "kinetic_energy": "Cr 48%, O 47%", "motion": "bends CrO₄ groups"}, {"frequency_cm-1": 393, "symmetry": "E (⊥ c)", "relative_intensity": 1, "raman_active": true, "kinetic_energy": "O 87%", "motion": "bends CrO₄ groups"}, {"frequency_cm-1": 418, "symmetry": "B1", "relative_intensity": null, "raman_active": true, "kinetic_energy": "O 76%, Cr 23%", "motion": "bends CrO₄ groups"}, {"frequency_cm-1": 444, "symmetry": "B2", "relative_intensity": null, "raman_active": true, "kinetic_energy": "O 100%", "motion": "bends CrO₄ groups"}, {"frequency_cm-1": 777, "symmetry": "E (⊥ c)", "relative_intensity": 100, "raman_active": true, "kinetic_energy": "O 74%, Cr 26%", "motion": "stretches Cr–O antisymmetrically"}, {"frequency_cm-1": 794, "symmetry": "A2 (∥ c)", "relative_intensity": 73, "raman_active": false, "kinetic_energy": "O 71%, Cr 29%", "motion": "stretches Cr–O antisymmetrically"}, {"frequency_cm-1": 800, "symmetry": "B2", "relative_intensity": null, "raman_active": true, "kinetic_energy": "O 100%", "motion": "stretches Cr–O symmetrically"}, {"frequency_cm-1": 818, "symmetry": "B1", "relative_intensity": null, "raman_active": true, "kinetic_energy": "O 77%, Cr 22%", "motion": "stretches Cr–O antisymmetrically"}, {"frequency_cm-1": 868, "symmetry": "E (⊥ c)", "relative_intensity": 14, "raman_active": true, "kinetic_energy": "O 71%, Cr 29%", "motion": "stretches Cr–O antisymmetrically"}, {"frequency_cm-1": 901, "symmetry": "A1", "relative_intensity": null, "raman_active": true, "kinetic_energy": "O 100%", "motion": "stretches Cr–O symmetrically"}]}, "structure": {"cell": {"a": 7.002, "c": 6.172}, "sites": [["Lu", "4a", 0, 0, 0], ["Cr", "4b", 0, 0, 0.5], ["O", "16g", 0.0044, 0.6856, 0.9259]], "relaxed_in": "r²SCAN+U (U = 1 eV on Cr)", "starting_structure": "a measured one from the Crystallography Open Database"}, "ground_state": {"method": "r²SCAN+U", "program": "dft", "energy_above_hull_meV_per_atom": 0, "magnetic_order": "ferromagnetic"}, "notes_on_the_results": {"notes": ["The Born charges, as means over directions and each element's atoms, are 4.42 for Lu, 3.90 for Cr and −2.08 for O. A line's dipole needn't follow from the mean Born charges, since their principal values run from 2.37 to 5.33 for Cr and from −3.88 to −0.76 for O.", "The remaining notes are on the crystal's structure and ground state.", "The crystal's structure is within 0.1 Å of space group I4_1/amd.", "The crystal's relaxation began in space group I4_1/amd with 12 atoms in the primitive cell, and didn't keep that symmetry.", "Learned potentials relaxed some other structures of this formula and put them higher, and DFT didn't calculate them, so one may still be lower.", "In our tests on oxides of tetravalent or pentavalent Cr, so narrow a gap in r²SCAN with a U was typically a quarter of HSE06's. So it may be several times too narrow, though the only one that we could set against measurement was too wide."]}, "run_times": {"this_property": ["r²SCAN+U finite-difference Γ-point phonons with their ground state (12 atoms, 256 k-points, spin-polarised): 4.9 min on 16 vCPUs (AMD EPYC).", "r²SCAN+U single point with Berry-phase polarisation (12 atoms, 7×7×7 k-mesh, spin-polarised): 39 s on 4 vCPUs (AMD EPYC).", "r²SCAN+U single point with Berry-phase polarisation, 10 runs (12 atoms, 7×7×7 k-mesh, spin-polarised): 28 to 50 s each on 16 vCPUs (AMD EPYC), summing to 6.8 min.", "HSE06 single point (12 atoms, 45 k-points, spin-polarised): 7.0 min on 16 vCPUs (AMD EPYC).", "HSE06 DFPT permittivity and Born charges with their ground state (12 atoms, 45 k-points, further k-points of its own for the field's response, spin-polarised): 2.6 min on 32 vCPUs (AMD EPYC).", "Together these used 6.4 vCPU-hours."]}}